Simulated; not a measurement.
{"formula": "RbLuSe2", "space_group": "P6_3/mmc", "property": "Bader charges", "method": {"name": "r²SCAN+rVV10, with Bader's analysis of the density", "program": "our DFT code", "known_error": "In our tests on over 100 crystals, our DFT code's and VASP's mean charges of an element differed by 0.01 e in the median, and by about 0.3 e at most, in perchlorates, where our DFT code's match a calculation with all the electrons."}, "notes": ["A Bader charge is not an oxidation state: in a salt it's usually smaller, and in an alloy it also counts how the atoms share the space.", "Our own script averages the atoms' charges, and gives any maximum of the density on a bond between two like atoms of a non-metal or metalloid to those atoms.", "The remaining notes are on the crystal's structure and ground state.", "The gap in r²SCAN+rVV10 is typically 20 to 30% too narrow, by our tests."], "values": {"mean_charges_e": {"Rb": 0.78, "Lu": 1.93, "Se": -1.36}, "mean_basin_volumes_Å3": {"Rb": 27.8, "Lu": 14.7, "Se": 36.4}}, "structure": {"cell": {"a": 4.109, "c": 15.779}, "sites": [["Rb", "2c", "1/3", "2/3", 0.25], ["Lu", "2a", 0, 0, 0], ["Se", "4f", "1/3", "2/3", 0.5971]], "relaxed_in": "r²SCAN+rVV10", "starting_structure": "a calculated one from the Alexandria database"}, "ground_state": {"method": "r²SCAN+rVV10", "program": "our DFT code", "energy_above_hull_meV_per_atom": 0, "magnetic_order": "none"}, "run_times": {"this_property": ["Our DFT code, r²SCAN+rVV10 single point with Bader charges (8 atoms, 243 k-points): 30 s on 4 vCPUs (Intel Xeon)."]}}